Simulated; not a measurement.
{"material": "amorphous La₀.₅Y₀.₅O₁.₀₉N₀.₂₇ on 4H-SiC", "family": "amorphous insulators on GaN and silicon carbide", "design": {"channel": "4H-SiC", "host": "La", "guest": "Y", "share": 0.5, "nitrogen": 0.2}, "what": "one cell of amorphous La₀.₅Y₀.₅O₁.₀₉N₀.₂₇", "formula": "La20Y20N10O45", "method": "Quenched from the melt with the learned potential PET-MAD, which also gave the vibrations, and relaxed with its cell in r²SCAN (our DFT code). The gap with vibrations is from one snapshot, so its difference from the gap at rest is noisy. A gap is at Γ. It passes over one filled level for every 20 anions, and up to as many empty ones that are spread over fewer than ten atoms. The optical permittivity is from r²SCAN in VASP.", "check_against_measurements": {"summary": "Barriers for holes were compared with 18 photoemission values from three groups, mostly of simple oxides on GaN. A change of insulator within one group's values was 0.63 eV off, against 1.03 eV for predicting no change, but among the metal oxides alone it was hardly better than predicting no change. Barriers for electrons failed the same check (1.6 eV off, no better than no change), and oxynitrides, the interface's own dipole and the other properties are unchecked.", "properties": {"barrier for holes": {"bar": "missed, with an error in a change of 0.63 eV, where 0.5 was allowed and predicting no change gives 1.03", "least_change_taken_as_resolved": "0.65 eV"}}, "failed": {"barrier for electrons": "an error in a change of 1.63 eV, against a bar of 0.50 and 1.60 for predicting no change"}}, "known_limit": "Against 12 measured cases on GaN and SiC, ten of this method's conduction edges were within about 0.8 eV, as often high as low. MgO's was about 3 eV too low, and that of an oxide of Al and Ti 1.5 eV too high. So a change in the barrier for electrons between insulators was no better than predicting none.", "caveats": ["By our own rule, a cell is partly crystallised if its cations' strongest Bragg peak is over half a perfect crystal's. Glassy ones have 0.15 to 0.4 of it, and some lie between.", "The hybrid's gaps of these glasses can miss those of real films by about 2 eV either way. Silica's is 9.9 eV against a measured 8.9 (Afanas'ev and Stesmans, 2000), and MgO's barriers on GaN are 2.3 eV for holes and 0.1 for electrons, against a measured 1.2 and 2.8 (Supardan and colleagues, 2019)."], "quench_ps": 13.8, "partly_crystallised": false, "density_g_cm3": 5.598, "optical_permittivity_zz": 4.636, "gap_ev": {"r2scan": 2.377, "hse06": 3.169, "dielectric_dependent_pbe0": 3.651, "dielectric_dependent_pbe0_with_vibrations": 3.722}, "cations": {"La": {"anions_around": 6.15, "median_bond_angstrom": 2.479}, "Y": {"anions_around": 5.8, "median_bond_angstrom": 2.31}}, "largest_force_left_ev_angstrom": 0.121, "structure_from_learned_potential": {"lattice_angstrom": [[11.93, 0.0, 0.0], [0.0, 11.93, 0.0], [0.0, 0.0, 11.93]], "sites_fractional": [["N", 0.3789, 0.9105, 0.4218], ["Y", 0.7255, 0.5016, 0.1992], ["Y", 0.2871, 0.2489, 0.416], ["O", 0.6811, 0.072, 0.7092], ["La", 0.193, 0.6526, 0.7904], ["La", 0.9364, 0.6653, 0.9846], ["N", 0.1949, 0.1262, 0.5293], ["N", 0.626, 0.6938, 0.1821], ["O", 0.6078, 0.8974, 0.5589], ["O", 0.0434, 0.1627, 0.1986], ["La", 0.7499, 0.1281, 0.9734], ["O", 0.3461, 0.447, 0.3991], ["Y", 0.166, 0.8968, 0.903], ["O", 0.0928, 0.2856, 0.7165], ["Y", 0.2054, 0.4774, 0.2653], ["La", 0.9561, 0.3267, 0.1455], ["La", 0.8192, 0.9732, 0.4955], ["N", 0.4863, 0.2044, 0.3628], ["La", 0.6954, 0.8843, 0.1236], ["N", 0.6207, 0.9798, 0.9621], ["Y", 0.9802, 0.9719, 0.7262], ["La", 0.9439, 0.447, 0.7495], ["O", 0.5711, 0.7429, 0.7742], ["O", 0.6043, 0.9755, 0.2867], ["O", 0.6013, 0.4983, 0.8377], ["Y", 0.432, 0.048, 0.278], ["O", 0.7891, 0.5386, 0.0259], ["O", 0.2569, 0.1069, 0.2921], ["Y", 0.7078, 0.3877, 0.9426], ["O", 0.8938, 0.0323, 0.8717], ["La", 0.2628, 0.161, 0.7138], ["O", 0.3005, 0.4774, 0.7893], ["N", 0.5713, 0.252, 0.9403], ["O", 0.077, 0.2653, 0.991], ["N", 0.8201, 0.6007, 0.7343], ["O", 0.1395, 0.7271, 0.9762], ["O", 0.1278, 0.0523, 0.8153], ["O", 0.8783, 0.451, 0.2813], ["Y", 0.4724, 0.0966, 0.9223], ["La", 0.9636, 0.4928, 0.4473], ["La", 0.2163, 0.1522, 0.0986], ["La", 0.703, 0.8968, 0.7954], ["O", 0.591, 0.442, 0.3099], ["O", 0.3105, 0.8217, 0.8329], ["O", 0.3005, 0.6895, 0.617], ["Y", 0.6374, 0.5951, 0.69], ["O", 0.1249, 0.3586, 0.4168], ["La", 0.421, 0.8372, 0.6824], ["Y", 0.1803, 0.7687, 0.1441], ["O", 0.1657, 0.8259, 0.3194], ["O", 0.4144, 0.1127, 0.1021], ["O", 0.073, 0.5657, 0.6319], ["O", 0.0595, 0.5292, 0.8845], ["O", 0.7217, 0.1367, 0.4678], ["O", 0.3213, 0.2349, 0.8958], ["Y", 0.7728, 0.2214, 0.6531], ["La", 0.2928, 0.7151, 0.4193], ["O", 0.3575, 0.3019, 0.5901], ["N", 0.8056, 0.0515, 0.1593], ["O", 0.1572, 0.9516, 0.0815], ["La", 0.4883, 0.3111, 0.1251], ["O", 0.5511, 0.4894, 0.0796], ["O", 0.4962, 0.4983, 0.6136], ["O", 0.1097, 0.6065, 0.3636], ["Y", 0.9357, 0.7068, 0.646], ["La", 0.2708, 0.4819, 0.5887], ["Y", 0.5172, 0.381, 0.4687], ["O", 0.3025, 0.6371, 0.2125], ["Y", 0.4847, 0.5874, 0.2441], ["O", 0.8499, 0.8678, 0.6546], ["O", 0.9855, 0.7793, 0.1578], ["O", 0.0883, 0.4654, 0.1257], ["Y", 0.9986, 0.1934, 0.8481], ["N", 0.9209, 0.0987, 0.606], ["La", 0.6164, 0.6535, 0.9764], ["O", 0.7726, 0.7752, 0.9625], ["Y", 0.5541, 0.8349, 0.3995], ["O", 0.056, 0.8041, 0.7689], ["O", 0.597, 0.2832, 0.6163], ["O", 0.7397, 0.3141, 0.1248], ["O", 0.9762, 0.9428, 0.3662], ["Y", 0.9789, 0.9952, 0.1873], ["La", 0.5405, 0.0951, 0.5705], ["Y", 0.1918, 0.9886, 0.4085], ["La", 0.2021, 0.4095, 0.9615], ["O", 0.296, 0.3475, 0.1446], ["La", 0.4733, 0.3629, 0.7699], ["O", 0.8944, 0.3541, 0.5716], ["O", 0.4775, 0.674, 0.4037], ["O", 0.4255, 0.0394, 0.7345], ["Y", 0.0372, 0.2291, 0.547], ["La", 0.6946, 0.1679, 0.2869], ["O", 0.8925, 0.6853, 0.4682], ["Y", 0.9957, 0.7559, 0.3388], ["N", 0.8337, 0.29, 0.8374]]}, "structure_after_r2scan": {"lattice_angstrom": [[12.354, 0.52, -0.177], [0.52, 12.403, 0.282], [-0.177, 0.282, 10.513]], "sites_fractional": [["N", 0.4072, 0.9531, 0.4654], ["Y", 0.7391, 0.4983, 0.1881], ["Y", 0.2867, 0.2572, 0.3668], ["O", 0.6635, 0.0943, 0.7492], ["La", 0.196, 0.6746, 0.8283], ["La", 0.954, 0.636, 0.0447], ["N", 0.1575, 0.0871, 0.5495], ["N", 0.657, 0.6653, 0.1252], ["O", 0.6534, 0.9474, 0.5472], ["O", 0.9689, 0.1752, 0.3073], ["La", 0.7613, 0.0976, 0.9551], ["O", 0.3603, 0.4231, 0.3338], ["Y", 0.0463, 0.8961, 0.9639], ["O", 0.0941, 0.3007, 0.727], ["Y", 0.2241, 0.5086, 0.2287], ["La", 0.9906, 0.3394, 0.1893], ["La", 0.8209, 0.9904, 0.4732], ["N", 0.4882, 0.2088, 0.3236], ["La", 0.7176, 0.8543, 0.1445], ["N", 0.6423, 0.9434, 0.9597], ["Y", 0.0453, 0.9702, 0.6492], ["La", 0.9005, 0.451, 0.7686], ["O", 0.5606, 0.7535, 0.6866], ["O", 0.573, 0.9006, 0.2696], ["O", 0.5868, 0.4873, 0.8123], ["Y", 0.4514, 0.0391, 0.2665], ["O", 0.7968, 0.5089, 0.9747], ["O", 0.2703, 0.0988, 0.2783], ["Y", 0.6926, 0.3644, 0.9522], ["O", 0.9446, 0.0467, 0.9939], ["La", 0.2547, 0.1542, 0.7109], ["O", 0.2607, 0.4913, 0.7663], ["N", 0.6006, 0.2178, 0.0161], ["O", 0.0649, 0.2536, 0.0048], ["N", 0.778, 0.592, 0.667], ["O", 0.1315, 0.7268, 0.0393], ["O", 0.1228, 0.0367, 0.8334], ["O", 0.9049, 0.5234, 0.2412], ["Y", 0.5127, 0.0808, 0.9207], ["La", 0.8629, 0.5438, 0.4638], ["La", 0.2196, 0.1186, 0.0634], ["La", 0.7056, 0.8928, 0.7584], ["O", 0.6511, 0.4964, 0.3908], ["O", 0.3246, 0.7889, 0.9202], ["O", 0.2746, 0.7545, 0.6423], ["Y", 0.6004, 0.5847, 0.604], ["O", 0.1188, 0.3424, 0.393], ["La", 0.396, 0.8566, 0.7384], ["Y", 0.2684, 0.7953, 0.1198], ["O", 0.222, 0.8055, 0.3311], ["O", 0.3972, 0.0533, 0.066], ["O", 0.0093, 0.5387, 0.6101], ["O", 0.018, 0.5859, 0.8526], ["O", 0.7133, 0.1535, 0.4673], ["O", 0.3359, 0.2652, 0.8958], ["Y", 0.7631, 0.2353, 0.642], ["La", 0.3223, 0.6691, 0.4604], ["O", 0.3339, 0.2816, 0.5744], ["N", 0.7882, 0.0306, 0.2188], ["O", 0.1524, 0.9518, 0.1143], ["La", 0.4468, 0.3112, 0.113], ["O", 0.5656, 0.4447, 0.141], ["O", 0.4467, 0.5033, 0.5678], ["O", 0.1598, 0.5925, 0.3907], ["Y", 0.9237, 0.7118, 0.6942], ["La", 0.1636, 0.4488, 0.5689], ["Y", 0.5176, 0.3824, 0.4315], ["O", 0.343, 0.6351, 0.1945], ["Y", 0.5207, 0.6064, 0.2313], ["O", 0.8716, 0.8871, 0.6585], ["O", 0.9508, 0.8263, 0.1607], ["O", 0.0926, 0.4851, 0.091], ["Y", 0.989, 0.1775, 0.8372], ["N", 0.9222, 0.1133, 0.6414], ["La", 0.6706, 0.6469, 0.8992], ["O", 0.8264, 0.7484, 0.8872], ["Y", 0.5502, 0.8401, 0.4585], ["O", 0.0625, 0.8136, 0.7788], ["O", 0.5756, 0.2987, 0.6111], ["O", 0.7959, 0.3299, 0.1464], ["O", 0.0253, 0.9315, 0.4108], ["Y", 0.9651, 0.0187, 0.2107], ["La", 0.5372, 0.1125, 0.5658], ["Y", 0.2251, 0.9725, 0.4093], ["La", 0.1739, 0.3855, 0.9259], ["O", 0.2545, 0.3175, 0.1506], ["La", 0.4383, 0.386, 0.7417], ["O", 0.8767, 0.3543, 0.5567], ["O", 0.5077, 0.678, 0.4211], ["O", 0.4246, 0.0443, 0.7457], ["Y", 0.0122, 0.2198, 0.5042], ["La", 0.7024, 0.1975, 0.2526], ["O", 0.9192, 0.7212, 0.4705], ["Y", 0.0415, 0.7657, 0.3429], ["N", 0.8186, 0.2738, 0.8432]]}, "run_times": ["r²SCAN and HSE06 on the channel's crystal in our DFT code (8 atoms): 8 s on 16 vCPUs (Intel Xeon).", "melt, quench and vibrations of the glass with PET-MAD, 6 runs (95 atoms): 1,228 to 1,261 s each on 4 vCPUs (AMD EPYC).", "r²SCAN relaxation of the glass in our DFT code, 6 runs (95 atoms): 163 to 711 s each on 16 vCPUs (AMD EPYC, Intel Xeon).", "levels of the glass in our DFT code, once with HSE06 and twice with dielectric-dependent PBE0, 6 runs (95 atoms): 277 to 1,342 s each on 16 vCPUs (AMD EPYC, Intel Xeon).", "melt and quench of the insulator on the channel with PET-MAD, 10 runs (269 atoms): 788 to 1,867 s each on 16 vCPUs (AMD EPYC, Intel Xeon).", "r²SCAN relaxation of the stack in our DFT code, 10 runs (365 atoms): 252 to 620 s each on 16 vCPUs (AMD EPYC, Intel Xeon)."]}